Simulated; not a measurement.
{"formula": "C6H2N10O10", "space_group": "P2_1/c", "property": "relaxed structure and formation energy", "method": {"name": "r²SCAN+rVV10", "program": "dft", "known_error": "On molecular and organic crystals with hydrogen in our tests, none with a Hubbard U, it put 14 formation energies 0.1 eV per atom below their measured enthalpies, and made volumes 5% too small, on average. Its competing phases and elements may have used any of our builds. Put on one zero, their energies agreed within 0.13 meV per atom in nine of ten, but about one magnetic run in fifty ended in another state."}, "notes": ["The hull is built from a list of measured and predicted phases of these elements, in the same method. Most of those were relaxed by a learned potential and then loosely by DFT, which in a few left the potential's cell as it was.", "The cohesive energy is relative to free atoms, and not to free molecules.", "An organic compound can lie far above the hull and still keep, since its bonds change only over high barriers.", "The groups are judged by their atoms' distances, and leave out bonds to metals.", "A label such as C1 counts that element's sites, in the structure's order.", "The formation energy is relative to graphite, H₂ molecules, O₂ molecules and N₂ molecules.", "Our list of phases has no other structure of this formula, so none was compared.", "In a crystal of molecules, the gap in r²SCAN+rVV10 was typically 35 to 45% narrower than by G₀W₀ in our tests."], "structure": {"cell": {"a": 7.219, "b": 7.395, "c": 13.47, "beta": 118.54}, "sites": [["C", "4e", 0.0294, 0.1531, 0.1024], ["C", "4e", 0.2285, 0.2425, 0.1481], ["C", "4e", 0.4057, 0.212, 0.1241], ["H", "4e", 0.4656, 0.0738, 0.1374], ["O", "4e", 0.0507, 0.154, 0.7236], ["O", "4e", 0.1925, 0.138, 0.4534], ["O", "4e", 0.3084, 0.7198, 0.7022], ["O", "4e", 0.3934, 0.5231, 0.8368], ["O", "4e", 0.457, 0.203, 0.9666], ["N", "4e", 0.0591, 0.5208, 0.4792], ["N", "4e", 0.0755, 0.719, 0.3487], ["N", "4e", 0.2379, 0.1384, 0.7211], ["N", "4e", 0.3449, 0.2358, 0.5024], ["N", "4e", 0.4129, 0.6655, 0.7983]], "relaxed_in": "r²SCAN+rVV10", "before_relaxation": {"source": "a measured one from the Crystallography Open Database", "space_group": "P2_1/c", "cell": {"a": 7.398, "b": 7.624, "c": 13.468, "beta": 119.22}, "sites": [["C", "4e", 0.0324, 0.1558, 0.1016], ["C", "4e", 0.2288, 0.2419, 0.1464], ["C", "4e", 0.4039, 0.21, 0.1235], ["H", "4e", 0.4457, 0.0838, 0.1368], ["O", "4e", 0.0555, 0.1509, 0.7207], ["O", "4e", 0.1955, 0.1447, 0.4515], ["O", "4e", 0.3115, 0.7311, 0.7011], ["O", "4e", 0.3954, 0.5343, 0.8334], ["O", "4e", 0.4592, 0.204, 0.9685], ["N", "4e", 0.0579, 0.5215, 0.4797], ["N", "4e", 0.0703, 0.7219, 0.3516], ["N", "4e", 0.2399, 0.1398, 0.7185], ["N", "4e", 0.3471, 0.2382, 0.5031], ["N", "4e", 0.4162, 0.6746, 0.7969]]}}, "values": {"formation_energy_eV_per_atom": 0.084, "energy_above_hull_meV_per_atom": 894, "cohesive_energy_eV_per_atom": 4.46, "band_gap_eV": 2.44, "gap_is_direct": true, "least_direct_gap_eV": 2.44, "density_g_per_cm3": 1.97, "volume_Å3_per_atom": 11.28, "magnetic_order": "none", "covalent_groups_of_non_metals_per_formula_unit": {"C6H2N10O10": 1}, "dimensions_of_bonding": 0, "is_polar": false, "nearest_neighbours_Å": {"C–H": 1.09, "O–N": 1.21, "N–N": 1.26, "C–N": 1.3}, "neighbours": {"C1": "2 N at 1.31 and 1.38 Å and 1 C at 1.43 Å", "C2": "1 N at 1.30 Å and 2 C at 1.43 and 1.48 Å", "C3": "1 H at 1.09 Å, 1 C at 1.48 Å and 2 N at 1.52 and 1.53 Å", "H": "1 C at 1.09 Å", "O1": "2 N at 1.35 and 1.37 Å (112° apart)", "O2, O3, O4 and O5": "1 N at 1.21 to 1.22 Å", "N1": "1 N at 1.26 Å and 1 C at 1.38 Å (N–N–C 112°)", "N2 and N3": "1 C at 1.30 to 1.31 Å and 1 O at 1.35 to 1.37 Å (C–N–O 105 to 106°)", "N4 and N5": "2 O at 1.21 to 1.22 Å (127 to 128° apart) and 1 C at 1.52 to 1.53 Å"}, "lowest_mixture_of_other_formulas": [{"formula": "CO2", "space_group": "Pa-3", "share_of_atoms": 0.429, "formation_energy_eV_per_atom": -1.384, "structure_is_from": "the Materials Project"}, {"formula": "N2", "space_group": "P4_2/mnm", "share_of_atoms": 0.286, "formation_energy_eV_per_atom": -0.047, "structure_is_from": "the Materials Project"}, {"formula": "C3H3O3N3", "space_group": "C2/c", "share_of_atoms": 0.286, "formation_energy_eV_per_atom": -0.711, "structure_is_from": "the Materials Project"}], "energy_above_that_mixture_meV_per_atom": 894}, "measured": ["Measured at 150 K: a = 7.398 Å, b = 7.624 Å, c = 13.468 Å and β = 119.22° (Tang et al., RSC Adv., 2016; COD 7226624). The relaxed volume is 4.7% smaller. In the measured cell, the relaxed fractional coordinates put every atom but H within 0.11 Å of its measured place, and every H within 0.17 Å. A measured place of H is often rough, above all where it was found with X-rays, which hardly see H and put it too near the atom that it is bonded to.", "Measured: volume 11.84 Å³/atom (150 K, diffraction)."], "notes_on_the_results": {"notes": ["DFT reaches this structure both by itself and after a learned potential has taken the relaxation's first steps. No distortion of lower symmetry was looked for, except any that an order of spins or orbitals brings, so the crystal may be unstable against one.", "The strongest bonds, judged by their lengths, form separate C₆H₂O₁₀N₁₀ groups, and the shortest contact between those is H–N at 2.60 Å. Between atoms other than H it is O–O at 2.85 Å.", "The relaxed crystal is itself among the listed phases, and the Materials Project or the COD lists a sample in its space group.", "No moments survive from a start with parallel spins.", "The band gap is direct, at the zone-boundary point k = (0.5, 0, 0). Here k is in the reciprocal axes of the conventional cell."]}, "run_times": {"relaxation_and_ground_state": ["The learned potential PET-MAD, first guess at the structure, which DFT may not use (56 atoms): 33 s on 4 vCPUs (AMD EPYC).", "r²SCAN+rVV10 single point, 2 runs (56 atoms, 18 k-points, spin-polarised): 9 to 23 s each on 16 vCPUs.", "r²SCAN+rVV10 relaxation, 5 runs (56 atoms): from 12 s (18 k-points, 2 steps) to 57 s (18 k-points, 17 steps) on 16 vCPUs (Intel Xeon), summing to 2.5 min.", "r²SCAN+rVV10 single point with band energies, 2 runs (56 atoms, 18 k-points): 12 s (bands at 31 k-points) and 18 s (bands at 67 k-points) on 16 vCPUs (AMD EPYC).", "Together these used 59 vCPU-minutes."]}}